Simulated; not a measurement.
{"formula": "EuIrGe3", "space_group": "I4mm", "property": "relaxed structure and ground state", "method": {"name": "rev-vdW-DF2", "program": "VASP 6.6.1", "in_general": "The crystal is relaxed with density functional theory in VASP, a plane-wave PAW code, using rev-vdW-DF2, a nonlocal van der Waals functional, with spin. DFT starts from a learned potential's guess (PET-MAD or PET-OMat) where that lies near the starting structure, and from the starting structure too where the guess goes far. A few collinear magnetic orders are tried wherever a moment survives, and the relaxation keeps the starting symmetry unless such an order lowers it. All this is at 0 K, for perfectly ordered crystals, without zero-point energy, spin–orbit coupling or a Hubbard U. VASP gives the energies, forces and stresses, and our own optimiser moves the atoms and the cell, with the stress corrected for the finite cutoff."}, "notes": ["Eu's 4f electrons are in the valence. Functionals often place such levels poorly, and we haven't tested rev-vdW-DF2 on them."], "values": {"volume_Å3_per_atom": 19.77, "density_g_per_cm3": 9.44, "formation_energy_eV_per_atom": -0.616, "band_gap_eV": 0.0, "magnetic_order": "antiferromagnetic", "net_spin_moment_μB_per_formula_unit": 0.0, "largest_atomic_spin_moment_μB": 6.69}, "structure": {"cell": {"a": 4.435, "c": 10.053}, "sites": [["Eu", "2a", 0, 0, 0], ["Ir", "2a", 0, 0, 0.347], ["Ge", "2a", 0, 0, 0.5844], ["Ge", "4b", 0, 0.5, 0.2419]], "relaxed_in": "rev-vdW-DF2", "starting_structure": "a calculated one from the Materials Project", "before_relaxation": {"space_group": "I4mm", "cell": {"a": 4.472, "c": 10.135}, "sites": [["Eu", "2a", 0, 0, 0], ["Ir", "2a", 0, 0, 0.3474], ["Ge", "2a", 0, 0, 0.584], ["Ge", "4b", 0, 0.5, 0.2447]]}}, "notes_on_the_results": {"notes": ["Relaxed EuIrGe₃: space group I4mm, 5 atoms in the primitive cell, 19.77 Å³ per atom, 9.44 g/cm³", "Neighbours: Eu has 12 Ge (4 at 3.25, 4 at 3.29 and 4 at 3.41 Å) and 5 Ir at 3.49 Å. Ir has 5 Ge (1 at 2.39 and 4 at 2.46 Å) and 5 Eu at 3.49 Å. Ge1 has 1 Ir at 2.39 Å, 4 Ge at 2.72 Å and 4 Eu at 3.25 Å. Ge2 has 2 Ir at 2.46 Å (129° apart), 2 Ge at 2.72 Å and 4 Eu (2 at 3.29 and 2 at 3.41 Å) [4 more Ge at 3.14 Å].", "Formation energy: −0.616 eV per atom, from bcc Eu (space group Im-3m, antiferromagnetic in rev-vdW-DF2), fcc Ir (space group Fm-3m) and Ge (space group Fd-3m).", "Magnetism: antiferromagnetic, with no net moment. Spins are opposed in half of the Eu–Eu pairs at 4.44 Å and in half at 5.92 Å. The spins form alternating (101) layers, 4.1 Å apart. The moments within atomic spheres, whose radii are about 0.4 of each atom's shortest bond and so grow with it, are Eu ±6.69 μB.", "This is the lowest state found from four collinear starts. On the structure relaxed from parallel spins, rougher runs with fewer k-points give the states these energies in meV per Eu, by the share of Eu–Eu pairs that are opposed: this order (half at 4.43 Å and half at 5.93 Å), −8.6; none at 4.43 Å and all at 5.93 Å, −4.3; all at 4.43 Å and half at 5.93 Å, −3.3; parallel, 0. With each relaxed and with the full k-points, this state lies 7.1 meV per Eu below parallel spins.", "Band gap (rev-vdW-DF2): none, so it is a metal. The density of states at the Fermi level, averaged over about 0.1 eV, is 0.51 per eV per atom."]}, "run_times": {"this_calculation": ["VASP, rev-vdW-DF2 single point, 9 runs (spin-polarised): from 41 s (5 atoms, 75 k-points, light settings) to 14 min (10 atoms, 256 k-points) on 16 vCPUs, summing to 39 min.", "The learned potential PET-OMat, finite-difference Hessian to precondition DFT's relaxation, 3 runs: from 8 s to 12 s (both of those: 5 atoms) on 4 vCPUs (AMD EPYC), summing to 30 s.", "VASP, rev-vdW-DF2 relaxation, 3 runs (spin-polarised): from 5.2 min (5 atoms, 200 k-points, 4 steps) to 32 min (10 atoms, 256 k-points, 5 steps) on 16 vCPUs, summing to 45 min.", "VASP, rev-vdW-DF2 single point with band energies (10 atoms, 256 k-points, bands at 164 k-points, spin-polarised): 28 min on 16 vCPUs (Intel Xeon).", "Together these used 30 vCPU-hours."]}}